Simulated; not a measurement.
{"formula": "NiMn2S4", "space_group": "Fd-3m", "property": "magnetocrystalline anisotropy and orbital moments", "method": {"name": "r²SCAN with spin–orbit coupling, by second variation with a local stand-in for r²SCAN's exchange–correlation kernel in the spins' response", "program": "dft", "known_error": "We haven't tested its orbital moments against measurements."}, "notes": ["In the calculated order, spins are parallel out to 3.47 Å, and opposed in all of the Mn–Ni pairs at 4.07 Å and in none of the Ni–Ni pairs at 4.25 Å. The real crystal's pattern can be another.", "Orbital moments are means over a site's atoms, within atomic spheres, in second variation, and positive where parallel to the atom's spin.", "The finest k-mesh has 216 points, with 134 empty bands and a smearing of 0.1 eV.", "The remaining notes are on the crystal's structure and ground state.", "Without a U, r²SCAN can turn an insulating sulfide or selenide with moments into a metal, as r²SCAN did GaV₄S₈ in our tests, though most such metals had no gap in HSE06 either.", "r²SCAN can give a metal moments that are too large, or that the real one lacks, and can choose the wrong order."], "caution": "The crystal's structure or ground state is in some doubt; see the notes after the results.", "values": {"anisotropy_constant_MJ_per_m3": null, "spin_magnetisation_T": 0.59, "orbital_moments_μB": {"spins along a": {"Ni": 0.076}}}, "structure": {"origin_choice": 2, "cell": {"a": 9.809}, "sites": [["Ni", "8a", 0.125, 0.125, 0.125], ["Mn", "16d", 0.5, 0.5, 0.5], ["S", "32e", 0.2543, 0.2543, 0.2543]], "relaxed_in": "r²SCAN", "starting_structure": "a calculated one, made by putting other elements into a structure from the Materials Project or the Crystallography Open Database and relaxing it with the learned potential PET-OMat"}, "ground_state": {"method": "r²SCAN", "program": "dft", "energy_above_hull_meV_per_atom": 3, "magnetic_order": "ferrimagnetic"}, "notes_on_the_results": {"notes": ["Spin–orbit coupling is added to the collinear state by second variation. In r²SCAN the spin moments within atomic spheres are Ni −1.00, Mn 3.57, S −0.12 μB.", "The crystal and its order are cubic, so to second order in the coupling no direction is favoured. The fourth-order constant that is left isn't calculated. In a metal it is usually some hundredths of a MJ/m³, but can be much more where an atom has a large orbital moment.", "The remaining notes are on the crystal's structure and ground state.", "Learned potentials relaxed some other structures of this formula and put them higher, and DFT didn't calculate them, so one may still be lower."]}, "run_times": {"this_property": ["r²SCAN single point with force-theorem magnetic anisotropy (14 atoms, 6×6×6 k-mesh, spin-polarised): 66 s on 4 vCPUs (AMD EPYC)."]}}